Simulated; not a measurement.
{"formula": "BeCdSi2P4", "space_group": "I-4", "property": "point defect", "of": {"defect": "P on Si's site", "site": ["Si", "2d", 0, 0.5, 0.75]}, "method": {"name": "r²SCAN supercell at one k-point, searched from several starting structures in PBEsol, corrected for its size, and set against HSE06's band edges", "program": "VASP 6.6.1, with our DFT code for the band edges and the permittivity, and pydefect 0.10.1 for the correction"}, "notes": ["The remaining notes are on the crystal's structure and ground state.", "The gap in r²SCAN is typically 20 to 30% too narrow, by our tests."], "caution": "Some of these results are doubtful; see the notes after them.", "structure": {"cell": {"a": 5.376, "c": 10.466}, "sites": [["Be", "2a", 0, 0, 0], ["Cd", "2c", 0, 0.5, 0.25], ["Si", "2b", 0, 0, 0.5], ["Si", "2d", 0, 0.5, 0.75], ["P", "8g", 0.2257, 0.2668, 0.8856]], "relaxed_in": "r²SCAN", "starting_structure": "a calculated one from the Open Quantum Materials Database"}, "values": {"host_band_gap_eV": 2.06, "stable_charges": [1, 0], "further_charges_may_be_stable": true, "transition_levels": [{"charges": "+1/0", "above_valence_band_eV": null, "below_conduction_band_eV": null}], "formation_energy_with_fermi_level_at_valence_band_top_eV": {"+1": -0.41, "0": null, "-1": 3.35, "-2": 5.99}, "formation_energy_with_fermi_level_in_mid_gap_eV": 0.62, "growth_for_these_energies": {"favours_the_defect": "most", "chemical_potentials_from_elements_at_0_K_eV": {"P": -0.05, "Si": -0.55}, "in_equilibrium_with": ["the phases into which the crystal would decompose, in its place", "solid CdSiP₂ from the Materials Project", "solid CdP₂ from the Materials Project", "solid CdP₄ from the Materials Project"]}, "opposite_growth": {"chemical_potentials_from_elements_at_0_K_eV": {"P": -0.58, "Si": 0.0}, "in_equilibrium_with": ["the phases into which the crystal would decompose, in its place", "elemental Cd", "elemental Si", "solid CdSiP₂ from the Materials Project"], "adds_to_formation_energy_eV": 1.08}, "unpaired_electrons": {"+1": 0, "0": 1}}, "ground_state": {"method": "r²SCAN", "program": "our DFT code", "energy_above_hull_meV_per_atom": 48, "magnetic_order": "none"}, "notes_on_the_results": {"notes": ["Charges from +1 to −3 were calculated, in a supercell of 48 atoms whose images lie 10.0 Å apart. There, at one mean-value k-point, away from Γ, VASP relaxed 22 defect structures with PBEsol, and then, with r²SCAN, the best at each charge that the defect held. A relaxation stops, often at its first step in the second functional, once it is predicted to gain under 4 meV more in the first or 8 meV in the second, and that gain is counted. One that runs out of steps may have up to 50 meV left. The size correction (after Kumagai and Oba) uses a static permittivity of 11.1 to 11.3 by axis. Of two sites it is on the one that is lowest at a charge of +1, by 0.31 eV in PBEsol. Its other charges were started only there, and on another site its levels may differ.", "Aligned by the mean electrostatic potential, HSE06's valence-band top lies 0.32 eV below r²SCAN's, and its conduction-band bottom 0.10 eV above r²SCAN's, whose gap is 1.64 eV with the supercell's settings. Unless it is said below, a deep level stays put while those edges move, so its depth changes by that edge's shift.", "It isn't known whether the defect can turn negative.", "At a charge of +1, it has 4 P at 2.21 Å, where Si had 4 P at 2.25 Å. At a charge of 0 the defect has the localised electron. 28% of its orbital is on one P, with 30% in all on two more P nearby. The first P's bond to Be, of 2.25 Å, shortens by 0.08 Å, its bond to Si, of 2.31 Å, shortens by 0.08 Å, and its bond to Cd, of 2.51 Å, shortens by 0.02 Å. Another bond of 2.21 Å, between two P, lengthens by 0.20 Å.", "These energies put the crystal 48 meV per atom above its competing phases of other formulas, so it is taken as level with them, which narrows the chemical potentials' range or fixes them.", "The following capture's numbers are only for information, and aren't settled, since the energy of one of its two charges isn't. At a charge of 0 the defect can capture a hole from the valence-band top, which frees 1.67 eV. The atoms then move, by 2.7 amu^½ Å in mass-weighted distance, and give 0.42 eV to phonons, so the emission peaks at 1.25 eV. Of that relaxation, 0.02 eV is the correction for the cell's size, mostly for the ions' polarisation beyond it. The motion and its forces are only those within the cell. By the forces that set off that motion, the phonons' mean energy is 36 meV, and so the Huang–Rhys factor is 12. That makes the band 0.29 eV wide at half its height in the cold, and 0.37 eV at 300 K. The two states' parabolas cross 0.92 eV up, which is the classical barrier to capture without light. Any error in HSE06's gap passes into these energies.", "At a charge of 0 the electron is loosely trapped. In our tests such ones came out up to 1.1 eV deeper than in HSE06, so that charge's energy and levels aren't settled.", "These numbers aren't settled, and are only for information. With the Fermi level at the valence-band top, the formation energy came out at 1.26 eV at a charge of 0. A localised carrier's energy is from an orbital of the distorted cell without it, and moves with its band edge from r²SCAN to HSE06. Counted from the valence-band top, the runs put the level (+1/0) at 1.67 eV.", "With the Fermi level at the valence-band top, the formation energy is 8.61 eV at a charge of −3. By these runs that charge is never stable, and in a larger cell the defect may not keep it.", "With the Fermi level less than 0.41 eV above the valence-band top its energy is below zero, so it would form until it had pushed the Fermi level back.", "At a charge of −2, where it isn't stable, the last carriers may be the band's own, which only so small a cell holds near the defect. Only the nearest neighbours are listed, so longer bonds may be left out."], "on_the_method": {"known_error": "This sort of defect wasn't checked systematically, but donors' levels deeper than 0.1 eV were 0.4 eV from measured ones on average, and anion vacancies' 0.6 eV; formation energies were 0.5 eV off for Schottky and Frenkel pairs, nearly all in halides, and a like calculation of neutral oxygen vacancies was 0.8 eV off."}}, "run_times": {"this_property": ["Our DFT code, r²SCAN single point (8 atoms, 75 k-points): 6 s on 4 vCPUs (Intel Xeon Platinum 8488C).", "Our DFT code, HSE06 single point with band energies (8 atoms, 75 k-points, bands at 3 k-points): 46 s on 16 vCPUs (AMD EPYC).", "Our DFT code, r²SCAN single point with band energies (8 atoms, 128 k-points, bands at 4 k-points): 6 s on 4 vCPUs (AMD EPYC).", "Our DFT code, r²SCAN DFPT Γ-point phonons, permittivity and Born charges with their ground state (8 atoms, 5×5×5 k-mesh, further k-points of its own for the field's response): 25 s on 16 vCPUs (AMD EPYC).", "pydefect, finite-size charge corrections, 28 runs: 2 to 4 s each on 4 vCPUs (AMD EPYC), summing to 69 s.", "Its runs, timed or not, include those on the perfect crystal, and any on an element, but not those behind its hull of competing phases."]}}